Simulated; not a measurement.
{"formula": "Rb2WF8", "space_group": "Imm2", "property": "relaxed structure and formation energy", "method": {"name": "r²SCAN", "program": "dft", "known_error": "On oxides and halides in our tests, it missed measured formation enthalpies by 0.07 eV per atom and volumes by 1% on average. Its competing phases and elements may have used any of our builds. Put on one zero, their energies agreed within 0.13 meV per atom in nine of ten, but about one magnetic run in fifty ended in another state."}, "notes": ["A learned potential took the relaxation's first steps, and DFT finished it. No distortion of lower symmetry was looked for, except any that an order of spins or orbitals brings, so the crystal may be unstable against one.", "The values with spin–orbit coupling rest on a further run, with no atom moved. All the others leave it out.", "The hull is built from a list of measured and predicted phases of these elements, in the same method. Most of those were relaxed by a learned potential and then loosely by DFT, which in a few left the potential's cell as it was.", "In our tests the cohesive energies of 22 transition metals missed by 0.4 eV per atom on average, and a compound carries its elements' errors in proportion.", "A label such as F1 counts that element's sites, in the structure's order.", "The formation energy is relative to bcc Rb, bcc W and F₂ molecules.", "The gap of a halide in r²SCAN is typically 25 to 35% too narrow, by our tests."], "caution": "Some of these results are doubtful; see the notes after them.", "structure": {"cell": {"a": 6.123, "b": 11.796, "c": 4.984}, "sites": [["Rb", "4d", 0, 0.3067, 0], ["W", "2a", 0, 0, 0.314], ["F", "4c", 0.2394, 0, 0.5575], ["F", "4d", 0, 0.1519, 0.5006], ["F", "8e", 0.1947, 0.0965, 1.1105]], "relaxed_in": "r²SCAN", "before_relaxation": {"source": "a guess, made by putting other elements into another crystal's structure, and relaxing or resizing it with learned potentials", "space_group": "Imm2", "cell": {"a": 5.94, "b": 11.925, "c": 5.317}, "sites": [["Rb", "4d", 0, 0.3254, 0], ["W", "2a", 0, 0, 0.095], ["F", "4c", 0.2677, 0, 0.2982], ["F", "4d", 0, 0.1395, 0.2959], ["F", "8e", 0.1956, 0.0983, 0.9028]]}}, "values": {"formation_energy_eV_per_atom": -3.017, "energy_above_hull_meV_per_atom": 0, "cohesive_energy_eV_per_atom": 4.52, "band_gap_eV": 3.89, "gap_is_direct": true, "least_direct_gap_eV": 3.89, "density_g_per_cm3": 4.68, "volume_Å3_per_atom": 16.36, "magnetic_order": "none", "formation_energy_with_spin_orbit_eV_per_atom": -3.011, "band_gap_with_spin_orbit_eV": 3.87, "least_direct_gap_with_spin_orbit_eV": 3.87, "dimensions_of_bonding": 3, "is_polar": true, "nearest_neighbours_Å": {"W–F": 1.9, "Rb–F": 2.8}, "neighbours": {"Rb": "10 F at 2.80 to 3.10 Å", "W": "8 F (2 at 1.90, 4 at 1.94 and 2 at 2.02 Å)", "F1": "1 W at 1.90 Å and 2 Rb at 2.80 Å", "F2": "1 W at 2.02 Å and 4 Rb (2 at 3.09 and 2 at 3.10 Å)", "F3": "1 W at 1.94 Å and 2 Rb at 2.81 and 2.93 Å"}, "shortest_distances_of_other_pairs_Å": {"Rb–W": 3.93}, "lowest_mixture_of_other_formulas": [{"formula": "RbWF7", "space_group": "Pa-3", "share_of_atoms": 0.818, "formation_energy_eV_per_atom": -3.015, "structure_is_by_analogy": true}, {"formula": "RbF", "space_group": "Fm-3m", "share_of_atoms": 0.182, "formation_energy_eV_per_atom": -2.87, "structure_is_from": "the Materials Project"}], "energy_above_that_mixture_meV_per_atom": -29}, "notes_on_the_results": {"notes": ["The crystal's relaxation moved far from the starting structure.", "Another structure of this formula, one built by analogy with a form of Rb₂UF₈, in space group Imm2 too, lies 2 meV per atom above the crystal, which counts as a tie, and its volume is about 2% larger.", "No moments survive from a start with parallel spins.", "The band gap is direct, at Γ. The conduction bands are as low at the zone-boundary point k = (0, 1, 0), to within 0.01 eV. Here k is in the reciprocal axes of the conventional cell."]}, "run_times": {"relaxation_and_ground_state": ["The learned potential PET-MAD, first guess at the structure, which DFT may not use (11 atoms): 11 s on 4 vCPUs (AMD EPYC).", "r²SCAN single point, 3 runs (11 atoms): from 9 s (32 k-points) to 22 s (48 k-points, spin-polarised) on 4 vCPUs (Intel Xeon), summing to 50 s.", "r²SCAN relaxation, 2 runs (11 atoms, 48 k-points): 12 s (2 steps) and 58 s (14 steps) on 4 vCPUs (Intel Xeon).", "r²SCAN single point with band energies, 2 runs (11 atoms, 48 k-points): 12 s (bands at 17 k-points) and 32 s (bands at 80 k-points) on 4 vCPUs (Intel Xeon).", "r²SCAN+SOC single point with band energies (11 atoms, 32 k-points, bands at 10 k-points): 26 s on 4 vCPUs (Intel Xeon).", "Together these used 13 vCPU-minutes."]}}